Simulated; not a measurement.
{"formula": "LuCo2Ge2", "space_group": "I4/mmm", "property": "vacancy", "of": {"defect": "Co vacancy", "charge": 0}, "method": {"name": "r²SCAN supercell, relaxed in a fixed cell", "program": "dft", "known_error": "In 25 pure metals the vacancy's energy was 0.3 eV from the measured one on average and up to 1.1 eV off; no alloy or metallic compound was checked, and of magnetic compounds only two oxides, whose O vacancies were 0.3 and 0.9 eV too high."}, "notes": ["It is in an antiferromagnetic supercell of 80 atoms that repeats every 11.0 Å.", "In the compound the chemical potential of Co is at most its element's, and wherever it is lower, the vacancy costs less by as much."], "caution": "The crystal's structure or ground state is in some doubt; see the notes after the results.", "values": {"formation_energy_with_its_atom_put_in_its_element_eV": 0.48, "the_same_with_no_atom_moved_eV": 1.05, "element_as": "ferromagnetic fcc Co (space group Fm-3m, lower in r²SCAN than its usual form)", "change_of_net_moment_muB": 0.8}, "structure": {"cell": {"a": 3.892, "c": 9.997}, "sites": [["Lu", "2a", 0, 0, 0], ["Co", "4d", 0, 0.5, 0.25], ["Ge", "4e", 0, 0, 0.3745]], "relaxed_in": "r²SCAN", "starting_structure": "a calculated one from the Materials Project"}, "ground_state": {"method": "r²SCAN", "program": "dft", "energy_above_hull_meV_per_atom": 0, "magnetic_order": "antiferromagnetic"}, "notes_on_the_results": {"notes": ["Relaxing moves the nearest atoms: 4 Ge by 0.25 Å inwards; 4 Co by 0.07 Å outwards. The distances that shorten by 0.4 Å or more, to under 3.6 Å, are 4 Ge–Ge from 3.71 to 3.29 Å.", "A learned potential (PET-OMat) gave DFT its first guess, and found no other low minimum by pushing the atoms around this vacancy.", "The remaining notes are on the crystal's structure and ground state.", "DFT often gives a metal weak moments that the real one lacks, so this one's may not be real."]}, "run_times": {"this_property": ["The learned potential PET-OMat, relaxations of a supercell with a vacancy (79 atoms, 1 defect position): 31 s on 16 vCPUs (AMD EPYC).", "r²SCAN relaxation in a fixed cell, 2 runs (16 k-points, spin-polarised, 4 steps): 85 s (80 atoms) and 1.8 min (79 atoms) on 16 vCPUs (AMD EPYC).", "r²SCAN single point, 3 runs (spin-polarised): from 19 s (10 atoms, 1,176 k-points) to 7.6 min (79 atoms, 147 k-points) on 16 vCPUs (AMD EPYC), summing to 9.9 min.", "r²SCAN single point (10 atoms, 128 k-points, spin-polarised): 12 s on 4 vCPUs (AMD EPYC).", "Together these used 3.6 vCPU-hours.", "Its runs, timed or not, include those on the perfect crystal, but not any shared ones behind its element's energy."]}}